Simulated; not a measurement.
{"formula": "Zr6CO2N3", "space_group": "C2/m", "property": "orbital make-up of the electronic states", "method": {"name": "r²SCAN, with Löwdin's projections of the states", "program": "our DFT code", "known_error": "In our tests on 61 crystals, our DFT code and VASP agreed within 0.05 eV on a centre and 1 point on a share nine times in ten, but another choice of orbitals often changes a share by 10 to 60% of itself, and typically moves a centre by 0.1 eV, or by 0.3 for an early metal's d and 0.7 for a metal's p."}, "notes": ["Our DFT code projects the states on free atoms' orbitals, made orthogonal by Löwdin's method, and our own script averages over energy, so counts and shares are approximate.", "A shell's centre is the mean energy of the middle 80% of its filled states, over all its element's atoms, and its marks are the means around their 10% and 90% points. Its count includes its share of the bonds, so a formally empty shell has one too.", "What a shell has below the lowest energy that is counted, as in the 2s bands of N, O and F, is left out, so its count can be short.", "Energies are from the Fermi level, and states are counted down to −12 eV. A shell may have gaps between its marks, so its centre is a mean and needn't be a level. Weight in a distant band can pull a mark far out, and the centre too.", "Densities of states are of both spins, and are converged to about 5%, except beside narrow peaks and in dips. Those at the Fermi level are averaged over about 0.1 eV, so beside a steep edge they take in its tail.", "The rest of the states lies in shells that aren't named, such as most elements' outer s, or in no orbital, as between the atoms. Most metals' empty p shells aren't projected on, so their neighbours' counts and shares take in part of that weight."], "values": {"filled_shells": {"Zr 4d": {"electrons_per_atom": 2.6, "centre_eV": -4.14, "lower_mark_eV": -7.6, "upper_mark_eV": -0.6}, "C 2p": {"electrons_per_atom": 3.3, "centre_eV": -4.02, "lower_mark_eV": -5.6, "upper_mark_eV": -2.8}, "O 2p": {"electrons_per_atom": 5.0, "centre_eV": -6.97, "lower_mark_eV": -7.8, "upper_mark_eV": -5.0}, "N 2p": {"electrons_per_atom": 4.1, "centre_eV": -5.63, "lower_mark_eV": -6.8, "upper_mark_eV": -4.3}}, "states_at_the_fermi_level_per_eV_per_atom": 0.36, "mean_states_per_eV_per_atom_in_ranges_from_the_fermi_level": {"−1.5 to 0 eV": 0.25, "−0.3 to 0 eV": 0.31, "0 to 0.3 eV": 0.4, "0 to 1.5 eV": 0.4}, "shares_at_the_fermi_level_percent": {"Zr 4d": 82, "N 2p": 8, "O 2p": 4, "C 2p": 3, "the rest": 4}, "states_at_the_fermi_level_per_eV_per_atom_of_its_element": {"Zr 4d": 0.59, "C 2p": 0.11, "O 2p": 0.09, "N 2p": 0.11}}, "structure": {"cell": {"a": 5.653, "b": 9.823, "c": 5.63, "beta": 109.5}, "sites": [["Zr", "4i", 0.2348, 0, 0.7408], ["Zr", "8j", 0.2464, 0.1591, 0.2626], ["C", "2a", 0, 0, 0], ["O", "4g", 0, 0.3307, 0], ["N", "2d", 0, 0.5, 0.5], ["N", "4h", 0, 0.1697, 0.5]], "relaxed_in": "r²SCAN", "starting_structure": "a calculated one from the Alexandria database"}, "ground_state": {"method": "r²SCAN", "program": "our DFT code", "energy_above_hull_meV_per_atom": 72, "magnetic_order": "none"}, "notes_on_the_results": {"notes": ["Within 1.5 eV of the Fermi level the density of states, per eV and atom and averaged over about 0.1 eV, is highest (0.48) at +1.35 eV. Within 1.5 eV of the Fermi level it is lowest (0.23) at the lower end of that range."]}, "run_times": {"this_property": ["Our DFT code, r²SCAN single point with density of states (12 atoms, 448 k-points, 2,548-point k-mesh for the density of states): 35 s on 16 vCPUs (AMD EPYC)."]}}